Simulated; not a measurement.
{"formula": "SmS", "space_group": "Fm-3m", "property": "sound speeds, the Debye temperature, and rough estimates of the thermal conductivity", "method": {"name": "Christoffel's equation for sound, starting from the crystal as relaxed in RPBE", "program": "dft", "run_in": "RPBE", "by_quantity": ["Debye temperature, longitudinal speed of sound, transverse speed of sound: RPBE, from the elastic constants"], "in_general": "The elastic constants, from strained cells in the ground state's own method, give the speeds and the Debye temperature. Cahill's model gives the conductivity of a glass, and Slack's formula a rough one for the crystal, with no scattering calculated and the anharmonicity guessed from Poisson's ratio. In our test on 51 measured crystals, with r²SCAN's elastic constants, Slack's was typically off by a factor of 2.6, either way. The ground state's own program gives the stresses. Our own scripts fit the elastic constants to them, and apply the published formulas.", "caveats": ["The ground state's runs didn't search the filling of the open d or f shell, so a state of lower energy, perhaps with a gap, may have been missed.", "Its ground states have the 4f electrons of Sm in the valence, without multiplets, so a moment is a spin moment alone. The real Sm²⁺ ion has no moment in its ground state, since its orbital moment cancels its spin. So the magnetic order here isn't real, though in our tests with r²SCAN+U it moved the gap by 0.5 eV."]}, "values": {"longitudinal_sound_speed_of_a_polycrystal_in_km/s": 4.04, "shear_sound_speed_of_a_polycrystal_in_km/s": 2.49, "Debye_mean_of_the_sound_speeds_in_km/s": 2.71, "highest_sound_speed_in_any_direction_in_km/s": 4.48, "lowest_sound_speed_in_any_direction_in_km/s": 2.19, "acoustic_impedance_of_a_polycrystal_in_MRayl": 23.8, "Debye_temperature_from_the_elastic_constants_in_K": 274, "least_lattice_thermal_conductivity_at_300_K_by_Cahill's_model_in_W/(m_K)": 0.55, "lattice_thermal_conductivity_at_300_K_by_Slack's_formula_in_W/(m_K)": null}, "structure": {"cell": {"a": 5.904}, "sites": [["Sm", "4a", 0, 0, 0], ["S", "4b", 0.5, 0.5, 0.5]], "relaxed_in": "RPBE", "starting_structure": "a measured one from the Crystallography Open Database"}, "notes_on_the_results": {"notes": ["Sound, from the elastic constants by the DFT code's RPBE: in a polycrystal 4.04 km/s lengthwise and 2.49 in shear, from a bulk modulus of 47.4 GPa, a shear modulus of 36.4 GPa and a density of 5.89 g/cm³. Its acoustic impedance is 23.8 MRayl.", "The three waves' speeds in km/s are 4.48, 2.19 and 2.19 along a. Over all directions they range from 2.19 to 4.48.", "Debye temperature: 274 K, from a mean speed of 2.71 km/s, which is over the single crystal's directions and weights the slowest waves most.", "Cahill's model gives 0.55 W/(m K) at 300 K for the conductivity that its lattice would have as a glass, which is roughly the least that it could have.", "In RPBE it is a metal, whose electrons carry and scatter heat, so Slack's estimate is left out."]}, "run_times": {"this_calculation": ["RPBE relaxation in a fixed cell for the elastic constants, 2 runs (2 atoms, 20×20×20 k-mesh, spin-polarised, 1 step): 62 to 75 s each on 16 vCPUs (Intel Xeon).", "RPBE relaxation in a fixed cell for the elastic constants (2 atoms, 20×20×20 k-mesh, spin-polarised, 1 step): 44 s on 4 vCPUs (Intel Xeon).", "Together these used 39 vCPU-minutes."]}}